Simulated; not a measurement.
{"formula": "Ba5Eu", "space_group": "Cmmm", "property": "magnetic ground state among collinear orders", "method": {"name": "r²SCAN", "program": "dft", "known_error": "On compounds whose moments are Eu's in our tests, it told rightly whether a magnet has a net moment or is an antiferromagnet in 40 of 65, gave a net moment to 25 of the 51 antiferromagnets, and gave moments to all 6 that have no magnetic order. Its competing phases and elements may have used any of our builds. Put on one zero, their energies agreed within 0.13 meV per atom in nine of ten, but about one magnetic run in fifty ended in another state."}, "notes": ["The moments are spins alone, and a site's is that within a sphere whose radius is about 0.4 of its atom's shortest bond.", "A label such as Ba2 counts that element's sites, in the structure's order.", "The polarisation is averaged over about 0.1 eV.", "Eu's filled 4f levels lie too high, and can add states of one spin at the Fermi level, so the polarisation may be far too large.", "r²SCAN puts Eu's filled 4f levels too high, which narrows the gap of a compound of divalent Eu or closes it, and its volume can be 5% too small.", "r²SCAN can choose the wrong magnetic order in a metal."], "caution": "Some of these results are doubtful; see the notes after them.", "values": {"magnetic_order": "ferromagnetic", "kind_of_order_is_decided_in_this_method": true, "net_moment_μB_per_formula_unit": 8.36, "magnetisation_T": 0.26, "site_moments_μB": {"Ba2": 0.11, "Ba3": -0.04, "Eu": 7.32}, "spin_polarisation_at_fermi_level_percent": 2, "list_of_orders": [{"order": "parallel spins", "energy_meV_per_magnetic_atom": 0}, {"order": "spins opposed in none of the Eu–Eu pairs at 4.91 Å, half at 7.09 Å and 1/4 at 11.43 Å", "energy_meV_per_magnetic_atom": 27}, {"order": "spins opposed in none of the Eu–Eu pairs at 4.91 Å, all at 7.09 Å and half at 11.43 Å", "energy_meV_per_magnetic_atom": 35}, {"order": "spins opposed in none of the Eu–Eu pairs at 4.91 Å, none at 7.09 Å and all at 11.43 Å", "energy_meV_per_magnetic_atom": 168}, {"order": "spins opposed in all of the Eu–Eu pairs at 4.91 Å, all at 7.09 Å and half at 11.43 Å", "energy_meV_per_magnetic_atom": 177}]}, "structure": {"cell": {"a": 7.09, "b": 21.711, "c": 4.912}, "sites": [["Ba", "2a", 0, 0, 0], ["Ba", "4i", 0, 0.3494, 0], ["Ba", "4j", 0, 0.1726, 0.5], ["Eu", "2c", 0.5, 0, 0.5]], "relaxed_in": "r²SCAN", "starting_structure": "a calculated one from the Alexandria database"}, "ground_state": {"method": "r²SCAN", "program": "dft", "energy_above_hull_meV_per_atom": 0}, "notes_on_the_results": {"notes": ["By their coarse meshes of k-points, the list's energies can be several meV off.", "This is the lowest state found from seven collinear starts. The list's distances and energies, per Eu, are from rougher runs with fewer k-points, on the structure relaxed from parallel spins. With the two compared states relaxed and with the full k-points, the best other state (spins opposed in none of the pairs at 4.91 Å, all at 7.09 Å and half at 11.43 Å) lies 25 meV per Eu higher. The list leaves out further states, from +186 up.", "The best other state, which lay at +35 meV per Eu in the rougher runs, has relaxed into a structure that differs from the ground state's by a strain of up to 0.8% and shifts of up to 0.12 Å. A start with parallel spins that is relaxed from there reaches no clearly lower form."]}}